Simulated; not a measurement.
{"material": "amorphous SiO₂/largely crystalline HfO₂ with an oxide layer of Pb", "family": "dipole layers between amorphous silica and largely crystalline hafnia", "design": {"dopant": "Pb", "codopant": null, "share": 50}, "added_cations_1e14_per_cm2": {"Pb": 7.26}, "method": "Learned potentials made this structure. NEP89 quenched the two films, and PET-MAD relaxed them, and then, with every mass set to 25 u, melted the middle of the stack at 5000 K, held it at 3200 K for 4.5 ps, cooled it to 1400 K in 9 ps and then to 100 K, and relaxed it. r²SCAN at 500 eV (PAW, Γ point, dipole correction) then relaxed it for up to 12 steps, towards 0.12 eV/Å. Atoms tagged 0 stayed where the potentials put them, and those tagged 2 moved as one body. The undoped stacks' and crystalline oxides' values were calculated beforehand in the DFT code, with the same PAW files. A threshold shift is the vacuum step of a blank, which is the same stack with a layer of HfO₂, less this stack's.", "check_against_measurements": "This method missed its check: for six elements, differences between mean shifts were 0.32 V off, where 0.25 was allowed and predicting no change gives 0.44. That supports a large change's direction, and not its size. The other quantities are unchecked. No measured shift was compared for Pb.", "limits": "There is no silicon channel, gate metal or fixed charge, and the layer was put at the interface by hand. The potentials have no explicit long-range electrostatics. PET-MAD's energies favour large dipoles more than r²SCAN's do, so it probably exaggerates differences between layers. The slab's free faces can set its gap. The melt's height is fixed by an assumed volume for each oxide, which the added thickness mostly repeats.", "note": "This is one small glass. Its step scatters from glass to glass by 0.6 to 1.2 V, depending on the layer, so only the mean of many is a prediction. A state's shares are as the DFT code divides it among the atoms, and another division would give other shares.", "zero_of_the_shifts": "The blank only adds HfO₂ to HfO₂, which should shift nothing, yet its vacuum step lies 0.26 ± 0.05 V from that of the stack with no layer, for an unknown cause. So the zero of these shifts is unsure by about that much, and those from the blank were mostly more negative than the measured ones.", "threshold_shift_of_all_cells_V": {"mean": -0.876, "standard_error": 0.071, "cells": 128, "mean_from_the_stack_with_no_layer": -0.611}, "r2SCAN": {"vacuum_step_hafnia_less_silica_eV": -1.069, "slab_gap_eV": 2.956, "highest_filled_state_shares": {"O": 0.84, "Si": 0.04, "Hf": 0.0, "Pb": 0.12}, "lowest_empty_state_shares": {"O": 0.33, "Si": 0.02, "Hf": 0.03, "Pb": 0.63}, "threshold_shift_V": -0.608, "largest_force_left_eV_per_angstrom": 0.156, "dopants": {"Pb": {"effective_coordination_number": 3.41, "oxygen_bond_angstrom": 2.333, "share_of_its_oxygens_on_Si": 0.43, "share_of_its_oxygens_on_Hf": 0.65}}, "Si_O_Si_bridges": 43, "oxygens_on_one_Si": 10, "O_O_bonds": 0}, "structure_from_the_learned_potentials": {"cell_angstrom": [10.5, 10.5, 30.0], "elements": "O O O O Si O O Si Si Si O O Si O O O O Si Si O O O O O Si Si O Si O O O O O Si Si Si O Si Si Si Si O O O O O O Si O O O O O O O O O O Si Si Si O O Si O O Si O O O Si O O O Hf O O Hf O O O Hf O O Hf O Hf Hf O O O O Hf Hf Hf O O O Hf Hf O O O O O O O Hf Hf Hf Hf O O Hf Hf O O O O Hf O O Hf Hf O Hf O Hf O O O Hf O O O O O O Hf O O O O O Pb O O Pb Pb O Pb Pb O Pb O Pb Pb O O O", "tags": "0100101111100111011011101001101010000000011100100110101000010000011011102121121212222122211211122112222222111111122211111211211212121212222212111111111111111111", "positions_angstrom": [[6.782, 2.084, 7.61], [9.797, 6.672, 10.441], [2.41, 1.189, 8.408], [6.141, 0.869, 5.371], [0.873, 3.865, 12.198], [6.708, 7.78, 6.639], [4.363, 10.274, 10.131], [9.149, 1.675, 11.828], [9.944, 5.134, 9.859], [8.17, 9.622, 12.092], [2.443, 3.39, 12.343], [4.824, 8.987, 5.492], [7.979, 6.825, 7.057], [4.875, 2.044, 12.06], [4.864, 5.907, 10.097], [0.68, 4.479, 10.728], [10.348, 5.186, 8.293], [2.913, 0.265, 9.7], [8.539, 7.6, 10.0], [9.706, 1.882, 8.013], [7.573, 2.197, 11.99], [2.298, 8.615, 15.022], [7.141, 7.146, 10.663], [5.014, 4.557, 7.808], [6.261, 1.332, 11.446], [10.426, 5.354, 6.677], [1.465, 5.712, 6.225], [10.073, 5.589, 14.46], [2.067, 9.373, 9.495], [2.702, 5.34, 8.503], [8.574, 4.361, 10.168], [10.083, 3.88, 6.121], [8.505, 5.788, 13.784], [9.359, 0.531, 8.847], [7.016, 2.098, 5.998], [4.957, 0.007, 6.099], [5.346, 5.989, 5.549], [6.513, 0.741, 8.468], [1.21, 9.049, 8.131], [5.143, 7.518, 6.159], [9.977, 2.309, 6.467], [9.127, 0.284, 12.716], [8.058, 8.422, 13.141], [10.275, 2.656, 12.425], [9.336, 6.486, 6.182], [7.905, 10.429, 8.486], [2.511, 1.318, 10.91], [2.366, 6.455, 7.376], [0.948, 1.643, 6.132], [6.65, 10.295, 11.932], [6.246, 1.464, 9.877], [7.331, 5.355, 7.246], [3.843, 0.077, 14.511], [8.602, 1.874, 5.658], [3.882, 3.51, 10.04], [1.222, 7.476, 7.921], [6.362, 3.542, 5.598], [3.753, 7.246, 7.022], [2.174, 0.802, 6.812], [8.554, 7.391, 14.248], [5.979, 4.816, 6.527], [10.334, 9.829, 8.406], [5.356, 10.391, 7.697], [4.13, 4.898, 9.124], [1.809, 9.721, 6.784], [0.586, 4.925, 13.396], [3.419, 2.6, 11.286], [3.577, 0.885, 5.991], [9.447, 1.152, 10.344], [7.635, 7.642, 15.56], [3.87, 8.932, 14.644], [8.545, 7.534, 8.377], [7.595, 5.573, 22.803], [7.874, 4.393, 19.254], [2.344, 6.692, 23.099], [2.249, 6.851, 20.97], [4.612, 8.133, 13.477], [9.346, 1.44, 23.1], [0.406, 9.614, 19.085], [7.593, 8.099, 22.61], [5.769, 1.675, 21.008], [4.093, 4.108, 24.199], [4.085, 2.852, 22.616], [5.844, 8.065, 24.562], [2.343, 1.443, 23.101], [7.699, 1.557, 18.986], [5.846, 6.691, 23.094], [4.093, 9.358, 24.197], [2.346, 5.258, 24.629], [0.589, 1.623, 18.978], [9.22, 9.676, 21.024], [0.591, 8.098, 22.613], [7.679, 8.308, 20.468], [2.692, 8.095, 17.159], [4.038, 2.774, 20.418], [5.847, 5.257, 24.623], [0.592, 2.849, 22.618], [2.425, 9.389, 20.714], [2.28, 0.195, 19.156], [5.845, 1.441, 23.099], [9.345, 2.813, 24.571], [2.341, 8.065, 24.569], [5.844, 0.005, 24.626], [2.345, 0.007, 24.627], [4.093, 0.326, 22.807], [7.593, 2.849, 22.615], [5.606, 4.074, 20.33], [3.922, 4.436, 16.812], [7.358, 2.855, 20.471], [0.767, 2.97, 20.518], [4.162, 8.15, 20.432], [10.161, 7.283, 14.575], [0.477, 4.469, 19.155], [0.594, 9.354, 24.198], [7.595, 9.353, 24.196], [9.345, 0.004, 24.627], [2.428, 4.149, 20.859], [3.973, 1.32, 18.98], [4.163, 6.49, 19.155], [9.379, 0.409, 19.505], [1.374, 7.289, 18.606], [7.595, 0.324, 22.809], [2.273, 5.541, 19.358], [6.164, 5.638, 19.172], [9.343, 8.062, 24.565], [0.626, 8.224, 20.52], [2.282, 1.595, 20.925], [7.596, 4.107, 24.196], [2.028, 10.128, 17.125], [9.343, 5.256, 24.625], [4.566, 8.373, 16.054], [0.595, 4.106, 24.202], [8.204, 9.474, 18.638], [5.843, 2.816, 24.567], [5.976, 6.891, 20.952], [0.595, 0.322, 22.808], [0.596, 5.571, 22.809], [2.343, 2.816, 24.572], [9.346, 6.69, 23.096], [4.085, 8.101, 22.613], [9.353, 2.06, 20.929], [4.093, 5.575, 22.808], [7.461, 7.087, 18.789], [9.421, 7.091, 20.861], [4.808, 8.167, 10.976], [2.859, 6.065, 16.667], [3.7, 9.054, 18.61], [9.441, 3.648, 17.639], [5.666, 6.61, 15.091], [10.064, 4.968, 15.909], [6.828, 5.027, 11.296], [5.874, 0.042, 18.336], [3.344, 3.876, 18.569], [9.134, 7.748, 17.481], [5.732, 5.081, 17.222], [1.582, 0.313, 15.146], [5.318, 1.721, 14.658], [5.847, 9.324, 20.216], [3.875, 3.032, 15.438], [8.771, 9.08, 10.692]]}, "structure_after_r2SCAN": {"cell_angstrom": [10.5, 10.5, 30.0], "elements": "O O O O Si O O Si Si Si O O Si O O O O Si Si O O O O O Si Si O Si O O O O O Si Si Si O Si Si Si Si O O O O O O Si O O O O O O O O O O Si Si Si O O Si O O Si O O O Si O O O Hf O O Hf O O O Hf O O Hf O Hf Hf O O O O Hf Hf Hf O O O Hf Hf O O O O O O O Hf Hf Hf Hf O O Hf Hf O O O O Hf O O Hf Hf O Hf O Hf O O O Hf O O O O O O Hf O O O O O Pb O O Pb Pb O Pb Pb O Pb O Pb Pb O O O", "tags": "0100101111100111011011101001101010000000011100100110101000010000011011102121121212222122211211122112222222111111122211111211211212121212222212111111111111111111", "positions_angstrom": [[6.782, 2.084, 7.61], [9.801, 6.638, 10.44], [2.41, 1.189, 8.408], [6.141, 0.869, 5.371], [0.912, 3.801, 12.168], [6.708, 7.78, 6.639], [4.381, 10.205, 10.108], [9.169, 1.635, 11.828], [9.978, 5.103, 9.86], [8.167, 9.601, 12.12], [2.485, 3.378, 12.336], [4.824, 8.987, 5.492], [7.979, 6.825, 7.057], [4.891, 2.001, 12.052], [4.838, 5.987, 10.026], [0.722, 4.456, 10.713], [10.348, 5.186, 8.293], [2.948, 0.24, 9.69], [8.536, 7.558, 10.006], [9.706, 1.882, 8.013], [7.605, 2.176, 12.002], [2.247, 7.097, 14.798], [7.151, 7.067, 10.677], [5.014, 4.557, 7.808], [6.277, 1.324, 11.468], [10.426, 5.354, 6.677], [1.465, 5.712, 6.225], [9.822, 5.291, 14.309], [2.061, 9.372, 9.491], [2.702, 5.34, 8.503], [8.631, 4.296, 10.159], [10.083, 3.88, 6.121], [8.407, 5.676, 13.388], [9.359, 0.531, 8.847], [7.016, 2.098, 5.998], [4.957, 0.007, 6.099], [5.346, 5.989, 5.549], [6.513, 0.741, 8.468], [1.21, 9.049, 8.131], [5.143, 7.518, 6.159], [9.977, 2.309, 6.467], [9.146, 0.248, 12.718], [8.055, 8.45, 13.231], [10.324, 2.59, 12.386], [9.336, 6.486, 6.182], [7.905, 10.429, 8.486], [2.556, 1.31, 10.889], [2.366, 6.455, 7.376], [0.948, 1.643, 6.132], [6.657, 10.284, 11.967], [6.277, 1.442, 9.894], [7.331, 5.355, 7.246], [3.665, -1.325, 14.416], [8.602, 1.874, 5.658], [3.942, 3.536, 10.072], [1.222, 7.476, 7.921], [6.362, 3.542, 5.598], [3.753, 7.246, 7.022], [2.174, 0.802, 6.812], [8.347, 7.172, 14.126], [5.979, 4.816, 6.527], [10.334, 9.829, 8.406], [5.356, 10.391, 7.697], [4.13, 4.898, 9.124], [1.809, 9.721, 6.784], [0.538, 4.827, 13.376], [3.473, 2.577, 11.294], [3.577, 0.885, 5.991], [9.457, 1.111, 10.347], [7.345, 7.124, 15.371], [3.813, 7.539, 14.543], [8.545, 7.534, 8.377], [7.182, 4.42, 22.518], [7.478, 3.294, 18.955], [1.93, 5.539, 22.815], [1.882, 5.677, 20.682], [4.725, 6.874, 13.401], [8.932, 0.287, 22.816], [-0.047, 8.452, 18.828], [7.18, 6.946, 22.326], [5.38, 0.537, 20.701], [3.68, 2.955, 23.915], [3.672, 1.698, 22.332], [5.43, 6.911, 24.278], [1.93, 0.29, 22.816], [7.313, 0.488, 18.663], [5.432, 5.537, 22.81], [3.679, 8.204, 23.912], [1.933, 4.105, 24.344], [0.185, 0.474, 18.67], [8.751, 8.592, 20.771], [0.177, 6.945, 22.328], [7.27, 7.195, 20.199], [2.478, 6.778, 17.0], [3.64, 1.606, 20.136], [5.433, 4.103, 24.338], [0.178, 1.696, 22.333], [2.005, 8.248, 20.43], [1.854, -0.996, 18.83], [5.431, 0.288, 22.814], [8.931, 1.66, 24.286], [1.928, 6.912, 24.284], [5.43, -1.148, 24.341], [1.931, -1.146, 24.342], [3.68, -0.827, 22.522], [7.18, 1.696, 22.33], [5.214, 2.947, 20.048], [3.543, 3.209, 16.551], [6.952, 1.736, 20.18], [0.369, 1.802, 20.225], [3.759, 7.031, 20.173], [9.923, 6.984, 14.636], [0.079, 3.328, 18.846], [0.18, 8.201, 23.913], [7.181, 8.2, 23.911], [8.931, -1.15, 24.343], [2.018, 2.986, 20.546], [3.527, 0.159, 18.689], [3.738, 5.467, 18.753], [8.954, -0.71, 19.237], [1.002, 6.155, 18.382], [7.181, -0.829, 22.524], [1.886, 4.364, 19.03], [5.732, 4.527, 18.891], [8.93, 6.909, 24.281], [0.255, 7.046, 20.238], [1.867, 0.436, 20.637], [7.182, 2.954, 23.911], [1.596, 8.695, 16.827], [8.929, 4.103, 24.34], [4.412, 6.955, 15.983], [0.181, 2.952, 23.917], [7.746, 8.375, 18.407], [5.429, 1.663, 24.282], [5.52, 5.744, 20.657], [0.181, -0.831, 22.523], [0.182, 4.418, 22.524], [1.929, 1.662, 24.288], [8.932, 5.537, 22.811], [3.672, 6.948, 22.328], [8.946, 0.935, 20.64], [3.679, 4.422, 22.523], [7.024, 5.965, 18.506], [9.012, 5.967, 20.553], [4.878, 8.028, 11.064], [2.283, 4.701, 16.616], [3.353, 7.977, 18.378], [9.004, 2.766, 17.337], [5.858, 5.439, 14.954], [9.443, 4.481, 15.609], [6.835, 4.891, 11.211], [5.478, -1.103, 18.088], [3.072, 2.715, 18.341], [8.843, 6.671, 17.326], [5.323, 3.942, 16.928], [1.212, -1.381, 14.749], [5.043, 0.365, 14.694], [5.443, 8.215, 19.995], [3.545, 1.717, 15.285], [8.746, 9.024, 10.729]]}, "run_times": ["melt and quench of 2 cells with the learned potential PET-MAD, 64 runs (160 atoms): 1,930 to 5,071 s each on 4 vCPUs (AMD EPYC, Intel Xeon).", "r²SCAN relaxation, 128 runs (160 atoms): 90 to 915 s each on 16 vCPUs (AMD EPYC, Intel Xeon).", "HSE06 single point, 4 runs (160 atoms): 415 to 471 s each on 16 vCPUs (AMD EPYC)."]}